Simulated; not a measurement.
{"formula": "ScFeC", "space_group": "Cmmm", "property": "Bader charges", "method": {"name": "r²SCAN, with Bader's analysis of the density", "program": "our DFT code", "known_error": "In our tests on over 100 crystals, our DFT code's and VASP's mean charges of an element differed by 0.01 e in the median, and by about 0.3 e at most, in perchlorates, where our DFT code's match a calculation with all the electrons."}, "notes": ["Sites are numbered by element in the order of the structure's list, and are given only where an element's atoms differ by 0.05 e or more.", "A Bader charge is not an oxidation state: in a salt it's usually smaller, and in an alloy it also counts how the atoms share the space.", "Our own script averages the atoms' charges, and gives any maximum of the density on a bond between two like atoms of a non-metal or metalloid to those atoms.", "Electrons between the atoms, as in an electride, count as an atom's unless the density has a maximum there.", "The remaining notes are on the crystal's structure and ground state.", "r²SCAN puts the magnetic metals Cr, Fe and Co too low in energy beside many of their compounds, so one that has been made can seem unstable, most of all where that element is among its competing phases.", "r²SCAN can give a metal moments that are too large, or that the real one lacks, and can choose the wrong order."], "caution": "The crystal's structure or ground state is in some doubt; see the notes after the results.", "structure": {"cell": {"a": 6.18, "b": 7.897, "c": 3.138}, "sites": [["Sc", "4i", 0, 0.2971, 0], ["Fe", "4h", 0.1957, 0, 0.5], ["C", "2a", 0, 0, 0], ["C", "2c", 0.5, 0, 0.5]], "relaxed_in": "r²SCAN", "starting_structure": "a calculated one from the Alexandria database"}, "values": {"mean_charges_e": {"Sc": 1.58, "Fe": 0.16, "C": -1.74}, "charges_of_unlike_sites_e": {"C1": -1.61, "C2": -1.87}, "mean_basin_volumes_Å3": {"Sc": 10.9, "Fe": 14.7, "C": 12.8}}, "ground_state": {"method": "r²SCAN", "program": "our DFT code", "energy_above_hull_meV_per_atom": 161, "magnetic_order": "antiferromagnetic"}, "notes_on_the_results": {"notes": ["The remaining notes are on the crystal's structure and ground state.", "In its magnetic order, a distortion shifts atoms by up to 0.02 Å, which is averaged out in the structure that is given."]}, "run_times": {"this_property": ["Our DFT code, r²SCAN single point with Bader charges (24 atoms, 288 k-points, spin-polarised): 69 s on 16 vCPUs (AMD EPYC)."]}}